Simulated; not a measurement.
{"formula": "C26H22CuN4O10", "space_group": "P-1", "property": "electric field gradients and quadrupole couplings", "method": {"name": "r²SCAN+rVV10", "program": "dft", "known_error": "In our tests on 74 crystals, none a known magnet or with a U, 83 quadrupole couplings lay typically 10% from the measured ones, but small ones can be far off, and in four salts with nearly degenerate d orbitals Fe's Mössbauer splittings were mostly 1.6 to 3 times too large."}, "notes": ["The gradients are for atoms at rest. Vzz is the tensor's principal value of largest size. A coupling is the size of eQVzz/h, for the isotope's tabulated quadrupole moment Q (Stone, IAEA, INDC(NDS)-0833, 2021). A site's number counts its element's sites in the structure's order.", "The gradients are those of the magnetic state, whose order, uneven filling of the orbitals or slight distortion can give a site a gradient or an asymmetry that the structure's symmetry forbids. Where it makes a site's atoms differ, the largest is given. An NQR line leaves out the hyperfine field of that order, which would split it.", "Our tests had no ²H, and no ¹⁴N in a molecule. Where water or a CH₃, NH₃ or NH₄ group turns, a measured coupling is an average, and can be far smaller.", "The remaining notes are on the crystal's structure and ground state.", "Without a U, the gap in r²SCAN+rVV10 of a compound with moments on an open d shell can be several times too narrow.", "r²SCAN+rVV10 can choose the wrong magnetic order, or give one to a crystal that really has none."], "caution": "Some of these results are doubtful; see the notes after them.", "structure": {"cell": {"a": 6.582, "b": 7.53, "c": 12.65, "alpha": 83.82, "beta": 79.23, "gamma": 81.84}, "sites": [["N", "2i", 0.1886, 0.8193, 0.0782], ["N", "2i", 0.3911, 0.3126, 0.5594], ["H", "2i", 0.0457, 0.2443, 0.7959], ["H", "2i", 0.0804, 0.252, 0.1048], ["H", "2i", 0.0794, 0.1677, 0.5089], ["H", "2i", 0.0937, 0.0081, 0.3435], ["H", "2i", 0.1452, 0.3975, 0.9108], ["H", "2i", 0.186, 0.5338, 0.3008], ["H", "2i", 0.2252, 0.4885, 0.0163], ["H", "2i", 0.2929, 0.7184, 0.6057], ["H", "2i", 0.4172, -0.0175, 0.2075], ["H", "2i", 0.4431, 0.8683, 0.9614], ["H", "2i", 0.4326, 0.5186, 0.7784], ["Cu", "1a", 0, 0, 0], ["C", "2i", 0.1182, 0.7267, 0.1716], ["C", "2i", 0.2293, 0.8651, 0.7958], ["C", "2i", 0.219, 0.1531, 0.4482], ["C", "2i", 0.2284, 0.0651, 0.3563], ["C", "2i", 0.2492, 0.6028, 0.2248], ["C", "2i", 0.2454, 0.3676, 0.9723], ["C", "2i", 0.3914, 0.7893, 0.0354], ["C", "2i", 0.3954, 0.2246, 0.4614], ["C", "2i", 0.418, 0.8696, 0.708], ["C", "2i", 0.4097, 0.0513, 0.2792], ["C", "2i", 0.4245, 0.7826, 0.6155], ["C", "2i", 0.4592, 0.5728, 0.1805], ["C", "2i", 0.4681, 0.3345, 0.9173], ["O", "2i", 0.116, 0.7452, 0.7966], ["O", "2i", 0.1936, 0.2174, 0.0438], ["O", "2i", 0.2053, 0.9836, 0.8631], ["O", "2i", 0.2233, 0.3419, 0.62], ["O", "2i", 0.4444, 0.6474, 0.4237]], "relaxed_in": "r²SCAN+rVV10", "starting_structure": "a measured one from the Crystallography Open Database"}, "values": {"sites": {"N1": {"Vzz_1e21_V_per_m2": -5.85, "asymmetry": 0.19, "isotope": "14N", "quadrupole_coupling_size_MHz": 2.89, "highest_NQR_line_MHz": 2.31}, "N2": {"Vzz_1e21_V_per_m2": -2.45, "asymmetry": 0.06, "isotope": "14N", "quadrupole_coupling_size_MHz": 1.21, "highest_NQR_line_MHz": 0.927}, "H1": {"Vzz_1e21_V_per_m2": 2.79, "asymmetry": 0.05, "isotope": "2H", "quadrupole_coupling_size_MHz": 0.193, "highest_NQR_line_MHz": 0.147}, "H2": {"Vzz_1e21_V_per_m2": 2.75, "asymmetry": 0.17, "isotope": "2H", "quadrupole_coupling_size_MHz": 0.19, "highest_NQR_line_MHz": 0.151}, "H3": {"Vzz_1e21_V_per_m2": 2.88, "asymmetry": 0.04, "isotope": "2H", "quadrupole_coupling_size_MHz": 0.199, "highest_NQR_line_MHz": 0.151}, "H4": {"Vzz_1e21_V_per_m2": 2.9, "asymmetry": 0.07, "isotope": "2H", "quadrupole_coupling_size_MHz": 0.2, "highest_NQR_line_MHz": 0.154}, "H5": {"Vzz_1e21_V_per_m2": 2.63, "asymmetry": 0.07, "isotope": "2H", "quadrupole_coupling_size_MHz": 0.181, "highest_NQR_line_MHz": 0.139}, "H6": {"Vzz_1e21_V_per_m2": 2.89, "asymmetry": 0.05, "isotope": "2H", "quadrupole_coupling_size_MHz": 0.2, "highest_NQR_line_MHz": 0.152}, "H7": {"Vzz_1e21_V_per_m2": 2.66, "asymmetry": 0.07, "isotope": "2H", "quadrupole_coupling_size_MHz": 0.184, "highest_NQR_line_MHz": 0.141}, "H8": {"Vzz_1e21_V_per_m2": 2.84, "asymmetry": 0.03, "isotope": "2H", "quadrupole_coupling_size_MHz": 0.197, "highest_NQR_line_MHz": 0.149}, "H9": {"Vzz_1e21_V_per_m2": 2.85, "asymmetry": 0.04, "isotope": "2H", "quadrupole_coupling_size_MHz": 0.197, "highest_NQR_line_MHz": 0.15}, "H10": {"Vzz_1e21_V_per_m2": 2.84, "asymmetry": 0.04, "isotope": "2H", "quadrupole_coupling_size_MHz": 0.196, "highest_NQR_line_MHz": 0.149}, "H11": {"Vzz_1e21_V_per_m2": 2.79, "asymmetry": 0.04, "isotope": "2H", "quadrupole_coupling_size_MHz": 0.193, "highest_NQR_line_MHz": 0.147}, "Cu": {"Vzz_1e21_V_per_m2": -15.3, "asymmetry": 0.07, "Vzz_axis": "at 85° to its shortest bond (to O)", "isotope": "63Cu", "quadrupole_coupling_size_MHz": 81.6, "highest_NQR_line_MHz": 40.8}, "C1": {"Vzz_1e21_V_per_m2": 2.97, "asymmetry": 0.99}, "C2": {"Vzz_1e21_V_per_m2": 3.44, "asymmetry": 0.33}, "C3": {"Vzz_1e21_V_per_m2": 3.24, "asymmetry": 0.24}, "C4": {"Vzz_1e21_V_per_m2": 3.04, "asymmetry": 0.06}, "C5": {"Vzz_1e21_V_per_m2": 3.18, "asymmetry": 0.04}, "C6": {"Vzz_1e21_V_per_m2": 3.27, "asymmetry": 0.32}, "C7": {"Vzz_1e21_V_per_m2": -2.98, "asymmetry": 0.99}, "C8": {"Vzz_1e21_V_per_m2": -3.01, "asymmetry": 0.69}, "C9": {"Vzz_1e21_V_per_m2": 2.59, "asymmetry": 0.3}, "C10": {"Vzz_1e21_V_per_m2": 3.85, "asymmetry": 0.08}, "C11": {"Vzz_1e21_V_per_m2": 3.52, "asymmetry": 0.22}, "C12": {"Vzz_1e21_V_per_m2": 3.92, "asymmetry": 0.04}, "C13": {"Vzz_1e21_V_per_m2": 3.1, "asymmetry": 0.2}, "O1": {"Vzz_1e21_V_per_m2": -12.9, "asymmetry": 0.43, "isotope": "17O", "quadrupole_coupling_size_MHz": 8.0, "highest_NQR_line_MHz": 2.32}, "O2": {"Vzz_1e21_V_per_m2": 15.9, "asymmetry": 0.82, "isotope": "17O", "quadrupole_coupling_size_MHz": 9.86, "highest_NQR_line_MHz": 2.68}, "O3": {"Vzz_1e21_V_per_m2": 10.6, "asymmetry": 0.85, "isotope": "17O", "quadrupole_coupling_size_MHz": 6.56, "highest_NQR_line_MHz": 1.78}, "O4": {"Vzz_1e21_V_per_m2": -22.3, "asymmetry": 0.65, "isotope": "17O", "quadrupole_coupling_size_MHz": 13.8, "highest_NQR_line_MHz": 3.87}, "O5": {"Vzz_1e21_V_per_m2": -22.3, "asymmetry": 0.65, "isotope": "17O", "quadrupole_coupling_size_MHz": 13.8, "highest_NQR_line_MHz": 3.87}}}, "ground_state": {"method": "r²SCAN+rVV10", "program": "dft", "energy_above_hull_meV_per_atom": 327, "magnetic_order": "ferromagnetic", "kind_of_order_is_decided_in_this_method": false}, "notes_on_the_results": {"notes": ["By Löwdin's projections, Cu's d orbitals hold 9.30 electrons, and dxy + dx²−y² − (dxz + dyz)/2 − dz² is −0.60, with z along the axis of Vzz. These counts move charge from anions to cations, so they compare only between sites with like neighbours, and to about 0.03 electron. A positive imbalance makes Vzz more positive, but uneven p orbitals, which aren't counted, often outweigh it.", "Where the asymmetry is near 1, Vzz's sign and axis say little.", "The remaining notes are on the crystal's structure and ground state.", "The magnetic order is undecided, since the lowest states are too close to rank with confidence."]}, "run_times": {"this_property": ["r²SCAN+rVV10 single point with electric field gradients (63 atoms, 72 k-points, spin-polarised): 90 s on 16 vCPUs (AMD EPYC).", "r²SCAN+rVV10 single point (63 atoms, 72 k-points, spin-polarised): 2.0 min on 16 vCPUs (AMD EPYC).", "Together these used 57 vCPU-minutes."]}}